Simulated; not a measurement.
{"film": "amorphous In–Ga–Zn oxide (In:Ga:Zn = 4:1:1)", "defect": "one H in an oxygen vacancy", "series": "Single H atoms in oxygen vacancies in amorphous In–Ga–Zn oxide (In:Ga:Zn = 4:1:1), from site to site", "method": "Plane-wave PAW DFT in our DFT code, at the one k-point (¼, ¼, ¼) and at the film's own fixed lattice. r²SCAN found the structures, with the middle of a smooth cutoff at 330 eV in the searches and then at 540 eV. HSE06, DD-PBE0 and HISS are single points at those structures, at 510 eV. DD-PBE0 has 1/ε∞ = 0.257 of exact exchange, by the film's calculated ε∞, and HISS is a double range-separated hybrid. An even number of electrons was relaxed without spin, and then tested for a lower magnetic state in r²SCAN, but in the hybrids only at saddles with a narrow gap. \"HSE06, relaxed\" is no single point, but has each structure converged again in HSE06. At each charge DFT relaxed starting structures about the site, and for a full shell that stayed there a learned potential proposed more. The lowest form at the site was taken, which needn't be the lowest in the cell. Where hops were searched, it then settled, step by step, into any lower minimum that it reaches with its electrons kept, either over less than 0.2 eV or, if that minimum is no hop away, by a way no higher than its lowest hop. Values are for the settled form unless they say otherwise. Only forms with the H on metal were searched, and a hydroxyl beside trapped electrons may lie lower. Further electrons count as the defect's if a metal within 4.2 Å of the H has a good share of them, so their trap may be a new bond beside it. Some starts at −1 moved metals or an O by 1 to 3 Å to make room for one, and how fast such a form arises is unknown. The learned potential followed up only the first round of those starts, and only where that gave a new or lower form. A formation energy has the Fermi level at the conduction edge, counts O from ½O₂ and H from ½H₂ at rest, and has Kumagai and Oba's correction for a charge's images. A level (q/q′) is the Fermi level at which those charges tie. Levels are counted from the same method's conduction edge in the perfect cell, with its atoms at rest, so a negative one is in the gap and a positive one in the band. That edge is at Γ, from a 2×2×2 mesh. Electrons that spread over more than a quarter of the atoms are the band's, and give no value. Atoms' shares and charges, lengths and harmonic wavenumbers are r²SCAN's. A free energy adds the ideal gas and three modes for each atom that comes or goes, and no other change in the film's vibrations or edges. To see whether the glass itself had relaxed, each full shell's form was undone, with any missing O put back in the best of up to 25 holes. A form one hop away wasn't, and may include such a gain. It's the end of one of the lowest few hops, and others may end lower. In, Ga and Zn count as bonded to O within 2.65, 2.35 and 2.5 Å, and to H within 2.45, 2.2 and 2.25. A bond to O is broken or made if it passes that by 0.15 Å on both sides. Coordinates are in Å from the O, the vacant site, the H or the middle of two H.", "film's_making": "The film is modelled by 7 cubic, periodic and stoichiometric cells of 174 atoms, with no surface and no hydrogen of their own. A learned potential cooled each from a melt, at 10 K/ps from 1,900 to 700 K, at no pressure. 1 more of this film's cells was dropped for beginning to crystallise. r²SCAN relaxed the cells to zero pressure, though a cube keeps a shear stress of about 1 GPa, and aged them: it put a vacancy (neutral, and +2) or a proton at each O, or a hydride beside each metal atom, relaxed, undid that and relaxed again, and kept any form that was over 0.04 eV lower with no O–O or metal–metal bond. A wider search can still find lower ones. A sputtered or ALD film isn't made so, and its structure may differ.", "known_errors": "At 34 sites r²SCAN's search was repeated with twice the effort and another seed. Of their 60 forms, 49 kept their energy within 0.05 eV. Seven came out lower, by up to 0.4 eV (about 30% of r²SCAN's gap), and four higher, by up to 0.75. Forms in five compositions were relaxed again in cells eight times as large, in r²SCAN at the lower cutoff and with no new search. Some bare vacancies then gave their electrons to the band, and fell by 0.4 to 1.5 eV (30% of r²SCAN's gap or more), so the small cell can hold forms that a film wouldn't. They were all three neutral ones whose filled level lay within 0.3 eV of the conduction edge, three of 13 from there to 0.7, and seven of nine at +1 within 0.6, but none of 13 deeper forms. With electrons kept at the defect, 39 levels moved by 0.05 eV (root mean square; 4% of that gap), and 81 formation energies by 0.06, but 20 others, in which more than five atoms move over 0.5 Å, by 0.18 (15%). At the same structures, 16 r²SCAN levels differed in VASP by 0.04 eV, and 40 formation energies by 0.07 (root mean squares; 3 and 5% of the gap). From each method's conduction edge, 29 levels lay on average 0.57 eV higher in r²SCAN than in the RPA with G₀W₀'s edge, and 0.40 higher in HSE06 (19 and 14% of G₀W₀'s gap). DD-PBE0's and HISS's differed from the RPA's by 2 and 5% of it (root mean squares), though their gaps are 17% wider. Those tests were made before starts that rearrange the film were added at −1. With about twice the starts, that form's energy then stayed within 0.05 eV at 11 of 16 sites, fell at two, by up to 0.7 eV (about half of r²SCAN's gap), and rose at three, by up to 0.5. In cells eight times as large, 20 forms with two electrons trapped beside one H were relaxed again too. Five of the nine whose filled level lay over r²SCAN's conduction edge or within 0.3 eV of it gave them to the band, but none of 11 deeper ones. With their electrons kept, their levels moved by 0.05 eV (root mean square; 3% of r²SCAN's gap). ", "lab_check": "We found no measured thermodynamic level or formation energy of this defect in an amorphous film, so those and their trends with composition are unchecked. In crystalline ZnO, r²SCAN makes H on an O site a shallow donor, as is observed. Five of hydrogen's harmonic wavenumbers in crystalline ZnO and In₂O₃ were 5.3% from measured ones in r²SCAN (root mean square, with the stretches' anharmonicity taken out), which just misses our bar of 5%. This defect's two were 8% low and 5% high. HSE06's gap of amorphous InGaZnO₄ is 21% under measured ones, and DD-PBE0's and HISS's are 8 to 9% over.", "cell": {"atoms": "In48 Ga12 Zn12 O102", "side_Å": 13.17, "film's_density_g/cm³": 6.37}, "site": "cell 6, site 86 (In3Zn), an O that was chosen at random, apart from its cell's others", "that_O_in_the_perfect_film": {"its_metals_(and_how_many_O_each_has)": "Zn at 2.02 Å (4 O), In at 2.16 Å (5 O), In at 2.16 Å (6 O), In at 2.39 Å (7 O)", "Bader_charge_e": -1.29, "electron's_potential_energy_over_the_mean_at_O_eV": 0.19, "atoms_within_3.5_Å_xyz": "O 0.00 0.00 0.00; Zn -0.58 -1.87 -0.49; In 0.20 1.49 1.55; In -0.55 1.41 -1.54; In 2.14 -0.57 -0.90; O 0.80 -1.86 -2.01; O 2.76 0.42 0.83; O 1.56 1.22 -2.15; O 0.38 2.95 -0.01; O 1.09 0.21 2.95; O -2.47 -1.07 1.65; O -2.71 1.28 -1.07; O -1.01 0.15 -3.10; Ga 2.31 -0.96 2.15; O -2.49 -1.87 -1.17; O 2.37 -2.21 0.74; O -1.87 2.19 1.93"}, "cell's_gap_eV": {"r²SCAN": 1.11, "HSE06": 2.15, "DD-PBE0": 2.91, "HISS": 3.1, "HSE06, relaxed": 2.23}, "calculated_static_permittivity_in_the_correction": 14.0, "charges": [{"charge": "+1", "starting_structures": "26", "hydrogen_is": "H on metal", "hydrogen": [{"nearest_O_Å": 2.734, "its_metals": "In at 1.92 Å (4 O), In at 2.03 Å (5 O)", "Bader_charge_e": -0.47}], "from_the_chosen_site_Å": 0.47, "film's_change": {"furthest_move": "Zn by 0.54 Å", "move_over_0.5_Å": "1 Zn"}, "atoms_within_3.5_Å_xyz": "H 0.00 0.00 0.00; In 0.38 1.27 1.40; In -0.33 1.10 -1.68; O 0.62 2.65 -0.21; Zn -0.33 -2.65 -1.01; O -2.45 0.95 -1.21; O 1.77 0.79 -2.22; O -2.19 -1.38 1.44; In 2.56 -0.98 -1.16; O 1.33 -0.08 2.70; O 3.00 0.05 0.58; O -1.67 1.90 1.79; In -3.05 0.56 0.90; O -0.77 -0.27 -3.15; O 1.08 -2.19 -2.18; Ga 2.53 -1.29 1.93; O -2.20 -2.29 -1.39", "H's_wavenumbers_cm⁻¹": [1156, 970, 639], "formation_energy_eV": {"r²SCAN": 2.93, "HSE06": 2.88, "DD-PBE0": 3.21, "HISS": 3.45, "HSE06, relaxed": 2.95}, "of_which_the_images'_correction_in_r²SCAN_eV": 0.1, "to_add_for_a_free_energy_eV": {"for its O, against 0.2 bar of O₂": {"100 °C": -0.38}, "for its H, against 0.05 bar of H₂": {"100 °C": 0.29}, "note": "Those two gases can't be in equilibrium together. In H₂, water sets a far lower potential for O, which wasn't calculated."}}, {"charge": "0", "starting_structures": "3, of which 3 gave electrons to the conduction band", "no_form": "r²SCAN found none here, and the hybrids weren't tried."}, {"charge": "−1", "starting_structures": "59, of which 55 gave electrons to the conduction band and 1 trapped their charge elsewhere in the film", "hydrogen_is": "H on metal", "hydrogen": [{"nearest_O_Å": 2.553, "its_metals": "Zn at 1.62 Å (3 O), In at 2.14 Å (6 O)", "Bader_charge_e": -0.49}], "trapped_electrons": {"of_the_highest_filled_level": "In with 4 O has 16% (and gains 0.60 e), In with 4 O has 15% (and gains 0.50 e)", "closest_of_those_metals": "In–In at 2.83 Å, against 3.18 in the perfect film"}, "from_the_chosen_site_Å": 0.95, "film's_change": {"furthest_move": "O by 0.90 Å", "move_over_0.5_Å": "2 O and 1 Zn", "bonds_broken": "2 In–O", "bonds_made": "1 In–O and 1 Zn–O"}, "atoms_within_3.5_Å_xyz": "H 0.00 0.00 0.00; Zn -0.84 -1.21 -0.69; In 1.84 0.14 -1.08; O 0.50 -1.10 -2.25; Ga 1.74 -0.06 1.98; O 2.37 1.21 0.62; In -1.01 2.12 -1.42; O 2.37 -1.40 0.62; In -0.33 2.65 1.28; O 0.56 1.23 2.64; O -0.79 -2.85 0.24; O 1.13 1.98 -2.19; O -2.76 -1.14 -1.26; O -2.89 -0.17 1.54; O 0.72 -1.47 2.85; O -1.40 0.91 -3.05", "H's_wavenumbers_cm⁻¹": [1553, 859, 531], "trapped_electrons'_Kohn–Sham_level_eV": {"r²SCAN": 0.24, "HSE06": -0.24, "DD-PBE0": -0.94, "HISS": -0.71, "HSE06, relaxed": -0.46}, "formation_energy_eV": {"r²SCAN": 5.1, "HSE06": 4.71, "DD-PBE0": 4.41, "HISS": 4.71, "HSE06, relaxed": 4.62}, "of_which_the_images'_correction_in_r²SCAN_eV": 0.09, "to_add_for_a_free_energy_eV": {"for its O, against 0.2 bar of O₂": {"100 °C": -0.38}, "for its H, against 0.05 bar of H₂": {"100 °C": 0.3}, "note": "Those two gases can't be in equilibrium together. In H₂, water sets a far lower potential for O, which wasn't calculated."}}], "level_(+1/−1)_from_the_conduction_edge_eV": {"r²SCAN": 1.08, "HSE06": 0.92, "DD-PBE0": 0.6, "HISS": 0.63, "HSE06, relaxed": 0.83}, "stable_charge_at_the_conduction_edge,_before_any_hop": {"r²SCAN": "+1", "HSE06": "+1", "DD-PBE0": "+1", "HISS": "+1", "HSE06, relaxed": "+1"}, "those_methods_agree_on_it": true, "formation_energy_of_this_site's_vacancy_with_no_H,_before_any_settling_elsewhere,_by_charge_eV": {"+2": {"r²SCAN": 3.01, "HSE06": 2.98, "DD-PBE0": 3.66, "HISS": 3.95, "HSE06, relaxed": 3.15}, "0": {"r²SCAN": 3.7, "HSE06": 3.48, "DD-PBE0": 3.51, "HISS": 3.91, "HSE06, relaxed": 3.49}}, "energy_of_filling_it_from_H₂,_for_each_H,_with_electrons_at_the_conduction_edge_eV": {"from charge 0 to +1": {"r²SCAN": -0.77, "HSE06": -0.6, "DD-PBE0": -0.3, "HISS": -0.46, "HSE06, relaxed": -0.54}, "from charge +2 to +1": {"r²SCAN": -0.08, "HSE06": -0.1, "DD-PBE0": -0.45, "HISS": -0.5, "HSE06, relaxed": -0.2}}, "notes": ["At charge −1, in r²SCAN and HSE06, the highest filled level lies over the conduction edge or within 0.3 eV of it, so in a larger cell the band may take its electrons."], "note_on_the_runs": "A run of rough relaxations has up to four, with the time of all and the steps of the longest.", "run_times": ["rough r²SCAN relaxations of a search, in our DFT code, 14 runs (174 atoms): 58 to 421 s each on 8 vCPUs (AMD EPYC).", "relaxations with a learned potential, and not DFT (174 atoms): 6 s on one shared H100.", "rough r²SCAN relaxations of a search, in our DFT code, 22 runs (174 atoms): 223 to 3,959 s each on 4 vCPUs (AMD EPYC, Intel Xeon).", "r²SCAN relaxation and single point, in our DFT code, 3 runs (174 atoms): 245 to 292 s each on 8 vCPUs (AMD EPYC).", "single points in HSE06, DD-PBE0, HISS, with the search for lower states, in our DFT code, 2 runs (174 atoms): 39 to 40 s each on one H200.", "HSE06 relaxation and single point, in our DFT code, 2 runs (174 atoms): 30 to 32 s each on one H200.", "r²SCAN force constants by finite differences, in our DFT code, 3 runs (174 atoms): 218 to 468 s each on 8 vCPUs (AMD EPYC, Intel Xeon).", "single points in HSE06, DD-PBE0, HISS, with the search for lower states, in our DFT code (174 atoms): 47 s on one H100.", "HSE06 relaxation and single point, in our DFT code (174 atoms): 25 s on one H100.", "the molecule O₂ in each method, in our DFT code (2 atoms): 58 s on one H200.", "the molecule H₂ in each method, in our DFT code (2 atoms): 136 s on one H200.", "single points in r²SCAN, HSE06, DD-PBE0, HISS, with the search for lower states, in our DFT code (174 atoms): 136 s on one H200.", "single points in HSE06, with the search for lower states, in our DFT code (174 atoms): 39 s on one H200."]}